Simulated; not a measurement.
{"formula": "AuSn3Te2", "space_group": "I4/mmm", "property": "Mössbauer parameters", "of": {"nucleus": "119Sn"}, "method": {"name": "r²SCAN+rVV10", "program": "dft", "known_error": "In our tests its isomer shifts missed 27 measured ones by 0.12 mm/s on average, and its splittings were typically a quarter off, and too large for tin(II)."}, "notes": ["The parameters are for atoms at rest. Velocities are for the γ ray of 23.87 keV. The splitting has the sign of eQVzz, for the excited level's tabulated quadrupole moment Q of −132 mb (Stone, IAEA, INDC(NDS)-0833, 2021). A site's number counts its element's sites in the structure's order.", "The isomer shift is against CaSnO₃ or SnO₂, from the density at the nucleus by a straight line that is fitted to the measured shifts of 27 sites. How well it ranks similar crystals hasn't been tested.", "Spin–orbit coupling is left out, which can move the gradients at and beside Au, Sn and Te. In our tests it moved some heavy elements' by next to nothing, and Bi's in Bi₂Se₃ by over half."], "structure": {"cell": {"a": 4.289, "c": 18.23}, "sites": [["Au", "2a", 0, 0, 0], ["Sn", "2b", 0, 0, 0.5], ["Sn", "4e", 0, 0, 0.1514], ["Te", "4e", 0, 0, 0.3264]], "relaxed_in": "r²SCAN+rVV10", "starting_structure": "a calculated one from the Alexandria database"}, "values": {"sites": {"Sn1": {"isomer_shift_mm_per_s": 2.92, "quadrupole_splitting_mm_per_s": -0.67, "Vzz_1e21_V_per_m2": 8.07, "asymmetry": 0, "Vzz_axis": "along c (towards a neighbouring Te)"}, "Sn2": {"isomer_shift_mm_per_s": 3.01, "quadrupole_splitting_mm_per_s": 0.9, "Vzz_1e21_V_per_m2": -10.9, "asymmetry": 0, "Vzz_axis": "along c (towards a neighbouring Au)"}}, "mean_isomer_shift_mm_per_s": 2.98}, "ground_state": {"method": "r²SCAN+rVV10", "program": "dft", "energy_above_hull_meV_per_atom": 77, "magnetic_order": "none"}, "notes_on_the_results": {"notes": ["By Löwdin's projections, Sn1's valence shell holds 1.84 s and 2.33 p electrons, of which the p orbital along the axis of Vzz holds 0.65 electrons, and the two across it 0.84 each on average; Sn2's valence shell holds 1.78 s and 2.19 p electrons, of which the p orbital along the axis of Vzz holds 0.84 electrons, and the two across it 0.68 each on average. These counts move charge from anions to cations, so they compare only between sites with like neighbours, and to about 0.03 electron. In our tests an imbalance of under 0.2 electron followed the gradient poorly. In a few test crystals an s electron was worth about +3.6 mm/s of shift, and a p electron −0.4."]}, "run_times": {"this_property": ["r²SCAN+rVV10 single point with electric field gradients (6 atoms, 2,352 k-points): 12 s on 16 vCPUs (AMD EPYC).", "r²SCAN+rVV10 single point with electric field gradients (6 atoms, 1,125 k-points): 18 s on 4 vCPUs (AMD EPYC).", "r²SCAN+rVV10 single point (6 atoms, 512 k-points): 20 s on 4 vCPUs (AMD EPYC).", "Together these used 5.7 vCPU-minutes."]}}